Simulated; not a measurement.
{"series": "O K edges: perfect cells of amorphous In–Ga–Zn oxide (In:Ga:Zn = 1:1:4)", "what_changes": "the cell, or the atom", "about": "These values are gathered from the members' own records, and the series may have further members that aren't given here. A pair of members is compared in the methods that have both. The methods disagree on it if two put it in opposite orders, each by more than any stated margin, and it's otherwise too close to tell if one is within that margin. Signs are counted likewise. A percentage is null where the mean size is within the margin. Agreement between methods doesn't show that they're right.", "quantities": [{"quantity": "the edge of an O drawn at random, in eV", "methods_and_checks": ["Plane-wave PAW DFT in VASP 6.6.1, with the potentials In_d, Ga_d_GW, Zn, O and H, at 450 eV, in a periodic amorphous cell of about 72 metal atoms, made self-consistent at the one k-point (¼, ¼, ¼). Each run begins with a rough one in PBEsol, which in a charged cell gives a BRMIX warning, as it starts from neutral atoms. Every run is a single point at a structure that r²SCAN relaxed in our DFT code, in a cell that a learned potential had quenched. The O K edge is the absorption of X-rays by one O's 1s electron, in the dipole approximation, as the mean of three polarisations. The cell is made self-consistent, without spin, with a whole 1s electron or half of one taken from that O and from the cell, in the meta-GGA r²SCAN or LAK. With that density held, the empty levels are found at four special k-points. A line's energy is its level, plus the cost in total energy of the whole hole in the same functional, plus one constant for each method, which puts crystalline ZnO's highest peak at 537.6 eV, the median of seven published spectra, which span 1.1 eV. Lines are Gaussians, 1 eV wide at half height, and there are no vibrations or excitations of a second electron. Everything is for 528 to 548 eV. The edge is where the cross-section first reaches 0.25 Mb, the mean energy is weighted by it, and a peak is a maximum that stands out by 3% of the highest. An initial-state shift is the depth of r²SCAN's 1s level with no hole, less the mean in the perfect cell. The O were drawn at random. In, Ga and Zn count as bonded to O within 2.65, 2.35 and 2.5 Å, and to H within 2.45, 2.2 and 2.25, and H to O within 1.3. At three sites in r²SCAN with a whole hole, a 3×3×3 mesh in place of the four k-points changed the cross-section by 1% on average, and moved the edge and peaks by at most 0.1 eV, though a faint peak can come or go. No larger cell was tried, and no second code has repeated a spectrum. Six measured peaks of crystalline β-Ga₂O₃, In₂O₃ and Mg(OH)₂ were compared with our nearest ones. On the scale that we had fixed beforehand, from the highest peaks of ZnO and MgO, r²SCAN's with a whole hole were 1.0 eV off on average, or 30% of the peaks' spacing, which misses our bar of 15%. That matched different peaks of MgO, so after seeing the spectra we set the scale here on ZnO alone. On it the miss is 0.5 eV (15%) with a whole hole in either functional, which is no fresh test. Half a hole does as well on the oxides, but gives no separate first peak in the hydroxide. The heights weren't checked, and we found no measured spectrum of a film like these or of a defect."], "members": [{"member": "cell 1, O 107 (GaZn3)", "r²SCAN, whole hole": 532.98, "r²SCAN, half a hole": 532.91, "LAK, whole hole": 532.94}, {"member": "cell 1, O 128 (InGaZn)", "r²SCAN, whole hole": 531.93, "r²SCAN, half a hole": 531.83, "LAK, whole hole": 531.94}, {"member": "cell 1, O 149 (InZn3)", "r²SCAN, whole hole": 531.72, "r²SCAN, half a hole": 531.62, "LAK, whole hole": 531.65}, {"member": "cell 1, O 155 (InZn2)", "r²SCAN, whole hole": 531.65, "r²SCAN, half a hole": 531.46, "LAK, whole hole": 531.56}, {"member": "cell 1, O 80 (InGaZn)", "r²SCAN, whole hole": 531.61, "r²SCAN, half a hole": 531.48, "LAK, whole hole": 531.54}, {"member": "cell 1, O 81 (GaZn2)", "r²SCAN, whole hole": 531.95, "r²SCAN, half a hole": 531.92, "LAK, whole hole": 531.91}, {"member": "cell 1, O 85 (GaZn2)", "r²SCAN, whole hole": 531.85, "r²SCAN, half a hole": 531.74, "LAK, whole hole": 531.76}, {"member": "cell 1, O 95 (In2Zn2)", "r²SCAN, whole hole": 531.92, "r²SCAN, half a hole": 531.69, "LAK, whole hole": 531.88}, {"member": "cell 2, O 114 (GaZn2)", "r²SCAN, whole hole": 532.29, "r²SCAN, half a hole": 532.28, "LAK, whole hole": 532.24}, {"member": "cell 2, O 117 (InZn3)", "r²SCAN, whole hole": 532.32, "r²SCAN, half a hole": 532.2, "LAK, whole hole": 532.27}, {"member": "cell 2, O 129 (GaZn2)", "r²SCAN, whole hole": 532.26, "r²SCAN, half a hole": 532.22, "LAK, whole hole": 532.21}, {"member": "cell 2, O 142 (In2Zn2)", "r²SCAN, whole hole": 531.3, "r²SCAN, half a hole": 531.02, "LAK, whole hole": 531.24}, {"member": "cell 2, O 145 (InGa2Zn)", "r²SCAN, whole hole": 532.89, "r²SCAN, half a hole": 532.75, "LAK, whole hole": 532.85}, {"member": "cell 2, O 150 (InZn3)", "r²SCAN, whole hole": 532.23, "r²SCAN, half a hole": 532.08, "LAK, whole hole": 532.15}, {"member": "cell 2, O 73 (InGaZn)", "r²SCAN, whole hole": 531.82, "r²SCAN, half a hole": 531.81, "LAK, whole hole": 531.78}, {"member": "cell 2, O 90 (Zn4)", "r²SCAN, whole hole": 532.41, "r²SCAN, half a hole": 532.21, "LAK, whole hole": 532.31}, {"member": "cell 3, O 115 (Ga2Zn)", "r²SCAN, whole hole": 532.76, "r²SCAN, half a hole": 532.76, "LAK, whole hole": 532.75}, {"member": "cell 3, O 117 (InGaZn)", "r²SCAN, whole hole": 531.95, "r²SCAN, half a hole": 531.85, "LAK, whole hole": 531.87}, {"member": "cell 3, O 125 (GaZn3)", "r²SCAN, whole hole": 532.36, "r²SCAN, half a hole": 532.32, "LAK, whole hole": 532.26}, {"member": "cell 3, O 129 (Ga2Zn)", "r²SCAN, whole hole": 532.92, "r²SCAN, half a hole": 533.16, "LAK, whole hole": 532.81}, {"member": "cell 3, O 140 (Zn4)", "r²SCAN, whole hole": 531.98, "r²SCAN, half a hole": 531.79, "LAK, whole hole": 531.91}, {"member": "cell 3, O 143 (InGaZn2)", "r²SCAN, whole hole": 532.31, "r²SCAN, half a hole": 532.13, "LAK, whole hole": 532.24}, {"member": "cell 3, O 78 (InGa2Zn)", "r²SCAN, whole hole": 532.32, "r²SCAN, half a hole": 532.19, "LAK, whole hole": 532.31}, {"member": "cell 3, O 89 (GaZn3)", "r²SCAN, whole hole": 532.24, "r²SCAN, half a hole": 532.15, "LAK, whole hole": 532.14}, {"member": "cell 4, O 105 (Zn4)", "r²SCAN, whole hole": 532.47, "r²SCAN, half a hole": 532.3, "LAK, whole hole": 532.45}, {"member": "cell 4, O 117 (Zn4)", "r²SCAN, whole hole": 531.96, "r²SCAN, half a hole": 531.87, "LAK, whole hole": 531.81}, {"member": "cell 4, O 124 (GaZn2)", "r²SCAN, whole hole": 532.06, "r²SCAN, half a hole": 532.06, "LAK, whole hole": 532.04}, {"member": "cell 4, O 127 (In2Zn)", "r²SCAN, whole hole": 531.26, "r²SCAN, half a hole": 531.04, "LAK, whole hole": 531.2}, {"member": "cell 4, O 140 (GaZn2)", "r²SCAN, whole hole": 532.1, "r²SCAN, half a hole": 531.92, "LAK, whole hole": 532.06}, {"member": "cell 4, O 141 (In3Zn)", "r²SCAN, whole hole": 531.33, "r²SCAN, half a hole": 531.08, "LAK, whole hole": 531.33}, {"member": "cell 4, O 147 (GaZn3)", "r²SCAN, whole hole": 532.52, "r²SCAN, half a hole": 532.61, "LAK, whole hole": 532.44}, {"member": "cell 4, O 150 (InZn3)", "r²SCAN, whole hole": 531.93, "r²SCAN, half a hole": 531.79, "LAK, whole hole": 531.88}, {"member": "cell 5, O 101 (GaZn2)", "r²SCAN, whole hole": 532.4, "r²SCAN, half a hole": 532.34, "LAK, whole hole": 532.32}, {"member": "cell 5, O 118 (GaZn2)", "r²SCAN, whole hole": 532.05, "r²SCAN, half a hole": 532.19, "LAK, whole hole": 532.03}, {"member": "cell 5, O 127 (InGaZn2)", "r²SCAN, whole hole": 532.09, "r²SCAN, half a hole": 531.91, "LAK, whole hole": 532.01}, {"member": "cell 5, O 132 (InGaZn)", "r²SCAN, whole hole": 531.92, "r²SCAN, half a hole": 531.8, "LAK, whole hole": 531.8}, {"member": "cell 5, O 147 (InZn2)", "r²SCAN, whole hole": 531.39, "r²SCAN, half a hole": 531.34, "LAK, whole hole": 531.31}, {"member": "cell 5, O 148 (GaZn2)", "r²SCAN, whole hole": 532.29, "r²SCAN, half a hole": 532.21, "LAK, whole hole": 532.21}, {"member": "cell 5, O 72 (GaZn2)", "r²SCAN, whole hole": 532.13, "r²SCAN, half a hole": 532.09, "LAK, whole hole": 532.1}, {"member": "cell 5, O 82 (In2Zn2)", "r²SCAN, whole hole": 531.79, "r²SCAN, half a hole": 531.59, "LAK, whole hole": 531.73}, {"member": "cell 6, O 101 (InGaZn2)", "r²SCAN, whole hole": 531.96, "r²SCAN, half a hole": 531.76, "LAK, whole hole": 531.93}, {"member": "cell 6, O 119 (InGaZn2)", "r²SCAN, whole hole": 532.17, "r²SCAN, half a hole": 532.08, "LAK, whole hole": 532.09}, {"member": "cell 6, O 120 (Ga2Zn)", "r²SCAN, whole hole": 532.57, "r²SCAN, half a hole": 532.47, "LAK, whole hole": 532.53}, {"member": "cell 6, O 124 (Zn3)", "r²SCAN, whole hole": 531.63, "r²SCAN, half a hole": 531.66, "LAK, whole hole": 531.42}, {"member": "cell 6, O 143 (InGa2Zn)", "r²SCAN, whole hole": 532.17, "r²SCAN, half a hole": 531.98, "LAK, whole hole": 532.14}, {"member": "cell 6, O 153 (InGaZn)", "r²SCAN, whole hole": 532.27, "r²SCAN, half a hole": 532.14, "LAK, whole hole": 532.2}, {"member": "cell 6, O 92 (GaZn2)", "r²SCAN, whole hole": 532.38, "r²SCAN, half a hole": 532.4, "LAK, whole hole": 532.35}, {"member": "cell 6, O 94 (Ga2Zn2)", "r²SCAN, whole hole": 532.45, "r²SCAN, half a hole": 532.42, "LAK, whole hole": 532.44}], "agreement": {"margin": 0.1, "all methods": {"on_each_member's_sign": {"agree": 48, "disagree": 0}, "on_each_pair's_order": {"agree": 884, "disagree": 7, "too_close_to_tell": 237}}, "r²SCAN, half a hole against r²SCAN, whole hole": {"on_each_member's_sign": {"agree": 48, "disagree": 0}, "on_each_pair's_order": {"agree": 899, "disagree": 3, "too_close_to_tell": 226}, "mean_difference": -0.0967, "mean_absolute_difference_as_percent_of_the_mean_size": 0.0, "mean_absolute_difference_in_changes_between_members_as_percent_of_their_mean_size": 24.5}, "LAK, whole hole against r²SCAN, whole hole": {"on_each_member's_sign": {"agree": 48, "disagree": 0}, "on_each_pair's_order": {"agree": 928, "disagree": 0, "too_close_to_tell": 200}, "mean_difference": -0.0608, "mean_absolute_difference_as_percent_of_the_mean_size": 0.0, "mean_absolute_difference_in_changes_between_members_as_percent_of_their_mean_size": 9.5}}}, {"quantity": "the mean energy of an O drawn at random, in eV", "methods_and_checks": ["Plane-wave PAW DFT in VASP 6.6.1, with the potentials In_d, Ga_d_GW, Zn, O and H, at 450 eV, in a periodic amorphous cell of about 72 metal atoms, made self-consistent at the one k-point (¼, ¼, ¼). Each run begins with a rough one in PBEsol, which in a charged cell gives a BRMIX warning, as it starts from neutral atoms. Every run is a single point at a structure that r²SCAN relaxed in our DFT code, in a cell that a learned potential had quenched. The O K edge is the absorption of X-rays by one O's 1s electron, in the dipole approximation, as the mean of three polarisations. The cell is made self-consistent, without spin, with a whole 1s electron or half of one taken from that O and from the cell, in the meta-GGA r²SCAN or LAK. With that density held, the empty levels are found at four special k-points. A line's energy is its level, plus the cost in total energy of the whole hole in the same functional, plus one constant for each method, which puts crystalline ZnO's highest peak at 537.6 eV, the median of seven published spectra, which span 1.1 eV. Lines are Gaussians, 1 eV wide at half height, and there are no vibrations or excitations of a second electron. Everything is for 528 to 548 eV. The edge is where the cross-section first reaches 0.25 Mb, the mean energy is weighted by it, and a peak is a maximum that stands out by 3% of the highest. An initial-state shift is the depth of r²SCAN's 1s level with no hole, less the mean in the perfect cell. The O were drawn at random. In, Ga and Zn count as bonded to O within 2.65, 2.35 and 2.5 Å, and to H within 2.45, 2.2 and 2.25, and H to O within 1.3. At three sites in r²SCAN with a whole hole, a 3×3×3 mesh in place of the four k-points changed the cross-section by 1% on average, and moved the edge and peaks by at most 0.1 eV, though a faint peak can come or go. No larger cell was tried, and no second code has repeated a spectrum. Six measured peaks of crystalline β-Ga₂O₃, In₂O₃ and Mg(OH)₂ were compared with our nearest ones. On the scale that we had fixed beforehand, from the highest peaks of ZnO and MgO, r²SCAN's with a whole hole were 1.0 eV off on average, or 30% of the peaks' spacing, which misses our bar of 15%. That matched different peaks of MgO, so after seeing the spectra we set the scale here on ZnO alone. On it the miss is 0.5 eV (15%) with a whole hole in either functional, which is no fresh test. Half a hole does as well on the oxides, but gives no separate first peak in the hydroxide. The heights weren't checked, and we found no measured spectrum of a film like these or of a defect."], "members": [{"member": "cell 1, O 107 (GaZn3)", "r²SCAN, whole hole": 538.85, "r²SCAN, half a hole": 539.25, "LAK, whole hole": 538.81}, {"member": "cell 1, O 128 (InGaZn)", "r²SCAN, whole hole": 538.45, "r²SCAN, half a hole": 538.68, "LAK, whole hole": 538.4}, {"member": "cell 1, O 149 (InZn3)", "r²SCAN, whole hole": 538.67, "r²SCAN, half a hole": 538.88, "LAK, whole hole": 538.64}, {"member": "cell 1, O 155 (InZn2)", "r²SCAN, whole hole": 538.57, "r²SCAN, half a hole": 538.7, "LAK, whole hole": 538.53}, {"member": "cell 1, O 80 (InGaZn)", "r²SCAN, whole hole": 538.85, "r²SCAN, half a hole": 539.08, "LAK, whole hole": 538.81}, {"member": "cell 1, O 81 (GaZn2)", "r²SCAN, whole hole": 538.66, "r²SCAN, half a hole": 538.87, "LAK, whole hole": 538.63}, {"member": "cell 1, O 85 (GaZn2)", "r²SCAN, whole hole": 538.75, "r²SCAN, half a hole": 538.98, "LAK, whole hole": 538.73}, {"member": "cell 1, O 95 (In2Zn2)", "r²SCAN, whole hole": 538.05, "r²SCAN, half a hole": 538.23, "LAK, whole hole": 538.0}, {"member": "cell 2, O 114 (GaZn2)", "r²SCAN, whole hole": 538.46, "r²SCAN, half a hole": 538.77, "LAK, whole hole": 538.41}, {"member": "cell 2, O 117 (InZn3)", "r²SCAN, whole hole": 538.52, "r²SCAN, half a hole": 538.69, "LAK, whole hole": 538.45}, {"member": "cell 2, O 129 (GaZn2)", "r²SCAN, whole hole": 538.5, "r²SCAN, half a hole": 538.72, "LAK, whole hole": 538.45}, {"member": "cell 2, O 142 (In2Zn2)", "r²SCAN, whole hole": 538.34, "r²SCAN, half a hole": 538.42, "LAK, whole hole": 538.31}, {"member": "cell 2, O 145 (InGa2Zn)", "r²SCAN, whole hole": 538.41, "r²SCAN, half a hole": 538.75, "LAK, whole hole": 538.4}, {"member": "cell 2, O 150 (InZn3)", "r²SCAN, whole hole": 539.0, "r²SCAN, half a hole": 539.27, "LAK, whole hole": 538.96}, {"member": "cell 2, O 73 (InGaZn)", "r²SCAN, whole hole": 538.32, "r²SCAN, half a hole": 538.59, "LAK, whole hole": 538.27}, {"member": "cell 2, O 90 (Zn4)", "r²SCAN, whole hole": 538.7, "r²SCAN, half a hole": 538.98, "LAK, whole hole": 538.64}, {"member": "cell 3, O 115 (Ga2Zn)", "r²SCAN, whole hole": 538.27, "r²SCAN, half a hole": 538.71, "LAK, whole hole": 538.27}, {"member": "cell 3, O 117 (InGaZn)", "r²SCAN, whole hole": 538.43, "r²SCAN, half a hole": 538.71, "LAK, whole hole": 538.37}, {"member": "cell 3, O 125 (GaZn3)", "r²SCAN, whole hole": 538.78, "r²SCAN, half a hole": 539.14, "LAK, whole hole": 538.74}, {"member": "cell 3, O 129 (Ga2Zn)", "r²SCAN, whole hole": 538.76, "r²SCAN, half a hole": 539.21, "LAK, whole hole": 538.69}, {"member": "cell 3, O 140 (Zn4)", "r²SCAN, whole hole": 538.55, "r²SCAN, half a hole": 538.82, "LAK, whole hole": 538.51}, {"member": "cell 3, O 143 (InGaZn2)", "r²SCAN, whole hole": 538.64, "r²SCAN, half a hole": 538.93, "LAK, whole hole": 538.62}, {"member": "cell 3, O 78 (InGa2Zn)", "r²SCAN, whole hole": 538.72, "r²SCAN, half a hole": 539.0, "LAK, whole hole": 538.73}, {"member": "cell 3, O 89 (GaZn3)", "r²SCAN, whole hole": 538.89, "r²SCAN, half a hole": 539.22, "LAK, whole hole": 538.84}, {"member": "cell 4, O 105 (Zn4)", "r²SCAN, whole hole": 538.74, "r²SCAN, half a hole": 539.05, "LAK, whole hole": 538.7}, {"member": "cell 4, O 117 (Zn4)", "r²SCAN, whole hole": 538.78, "r²SCAN, half a hole": 539.01, "LAK, whole hole": 538.71}, {"member": "cell 4, O 124 (GaZn2)", "r²SCAN, whole hole": 538.6, "r²SCAN, half a hole": 538.94, "LAK, whole hole": 538.6}, {"member": "cell 4, O 127 (In2Zn)", "r²SCAN, whole hole": 538.11, "r²SCAN, half a hole": 538.25, "LAK, whole hole": 538.01}, {"member": "cell 4, O 140 (GaZn2)", "r²SCAN, whole hole": 538.77, "r²SCAN, half a hole": 539.11, "LAK, whole hole": 538.73}, {"member": "cell 4, O 141 (In3Zn)", "r²SCAN, whole hole": 537.55, "r²SCAN, half a hole": 537.53, "LAK, whole hole": 537.53}, {"member": "cell 4, O 147 (GaZn3)", "r²SCAN, whole hole": 538.64, "r²SCAN, half a hole": 539.02, "LAK, whole hole": 538.6}, {"member": "cell 4, O 150 (InZn3)", "r²SCAN, whole hole": 538.21, "r²SCAN, half a hole": 538.36, "LAK, whole hole": 538.15}, {"member": "cell 5, O 101 (GaZn2)", "r²SCAN, whole hole": 538.46, "r²SCAN, half a hole": 538.75, "LAK, whole hole": 538.39}, {"member": "cell 5, O 118 (GaZn2)", "r²SCAN, whole hole": 538.48, "r²SCAN, half a hole": 538.83, "LAK, whole hole": 538.43}, {"member": "cell 5, O 127 (InGaZn2)", "r²SCAN, whole hole": 538.68, "r²SCAN, half a hole": 538.92, "LAK, whole hole": 538.66}, {"member": "cell 5, O 132 (InGaZn)", "r²SCAN, whole hole": 538.76, "r²SCAN, half a hole": 539.0, "LAK, whole hole": 538.69}, {"member": "cell 5, O 147 (InZn2)", "r²SCAN, whole hole": 538.22, "r²SCAN, half a hole": 538.37, "LAK, whole hole": 538.13}, {"member": "cell 5, O 148 (GaZn2)", "r²SCAN, whole hole": 538.71, "r²SCAN, half a hole": 539.01, "LAK, whole hole": 538.63}, {"member": "cell 5, O 72 (GaZn2)", "r²SCAN, whole hole": 538.75, "r²SCAN, half a hole": 539.07, "LAK, whole hole": 538.68}, {"member": "cell 5, O 82 (In2Zn2)", "r²SCAN, whole hole": 538.49, "r²SCAN, half a hole": 538.73, "LAK, whole hole": 538.46}, {"member": "cell 6, O 101 (InGaZn2)", "r²SCAN, whole hole": 538.44, "r²SCAN, half a hole": 538.69, "LAK, whole hole": 538.38}, {"member": "cell 6, O 119 (InGaZn2)", "r²SCAN, whole hole": 538.5, "r²SCAN, half a hole": 538.72, "LAK, whole hole": 538.46}, {"member": "cell 6, O 120 (Ga2Zn)", "r²SCAN, whole hole": 538.5, "r²SCAN, half a hole": 538.86, "LAK, whole hole": 538.48}, {"member": "cell 6, O 124 (Zn3)", "r²SCAN, whole hole": 538.66, "r²SCAN, half a hole": 538.8, "LAK, whole hole": 538.59}, {"member": "cell 6, O 143 (InGa2Zn)", "r²SCAN, whole hole": 539.01, "r²SCAN, half a hole": 539.34, "LAK, whole hole": 539.03}, {"member": "cell 6, O 153 (InGaZn)", "r²SCAN, whole hole": 538.37, "r²SCAN, half a hole": 538.67, "LAK, whole hole": 538.29}, {"member": "cell 6, O 92 (GaZn2)", "r²SCAN, whole hole": 538.79, "r²SCAN, half a hole": 539.16, "LAK, whole hole": 538.73}, {"member": "cell 6, O 94 (Ga2Zn2)", "r²SCAN, whole hole": 539.01, "r²SCAN, half a hole": 539.37, "LAK, whole hole": 539.0}], "agreement": {"margin": 0.1, "all methods": {"on_each_member's_sign": {"agree": 48, "disagree": 0}, "on_each_pair's_order": {"agree": 762, "disagree": 1, "too_close_to_tell": 365}}, "r²SCAN, half a hole against r²SCAN, whole hole": {"on_each_member's_sign": {"agree": 48, "disagree": 0}, "on_each_pair's_order": {"agree": 781, "disagree": 0, "too_close_to_tell": 347}, "mean_difference": 0.266, "mean_absolute_difference_as_percent_of_the_mean_size": 0.0, "mean_absolute_difference_in_changes_between_members_as_percent_of_their_mean_size": 35.5}, "LAK, whole hole against r²SCAN, whole hole": {"on_each_member's_sign": {"agree": 48, "disagree": 0}, "on_each_pair's_order": {"agree": 827, "disagree": 0, "too_close_to_tell": 301}, "mean_difference": -0.0438, "mean_absolute_difference_as_percent_of_the_mean_size": 0.0, "mean_absolute_difference_in_changes_between_members_as_percent_of_their_mean_size": 10.0}}}]}